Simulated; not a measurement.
{"formula": "Co4Al3Si", "space_group": "P4/mmm", "property": "surface energy and work function", "of": {"face": "(1 1 0)", "termination": "Co4Al3Si, with Co4Al3Si at 1.98 Å beneath it as cut"}, "method": {"name": "r²SCAN on a slab", "program": "dft", "known_error": "In our r²SCAN tests on four faces of Fe and Ni, work functions were 0.25 to 1.0 eV too low, and Fe's mean surface energy matched measurement; other magnets' are untested."}, "notes": ["The slab was started in the crystal's magnetic order, and no other was tried at the face.", "The surface stress is rough: in our test on one face of a metal, it went from 0.8 to 1.9 N/m with the mesh and the thickness.", "The moments are sizes, for each element's outermost atoms, however deep those lie. Each is within a sphere whose radius is about 0.4 of its atom's shortest bond, so a change in that bond at the face changes the value by that alone.", "The cut breaks 26.8 Co–Al (2.44 to 2.49 Å), 17.8 Co–Co (2.80 Å), 13.4 Al–Al (2.80 Å) and 8.9 Co–Si (2.37 Å) bonds per nm², for the two new faces together.", "The slab is bare and stoichiometric. A learned potential (PET-OMat) chose its cut and starting positions, from which r²SCAN relaxed it. A reconstruction may have been missed, and no other thickness was tried.", "The remaining notes are on the crystal's structure and ground state.", "r²SCAN puts the magnetic metals Cr, Fe and Co too low in energy beside many of their compounds, so one that has been made can seem unstable, most of all where that element is among its competing phases.", "r²SCAN can give a metal moments that are too large, or that the real one lacks, and can choose the wrong order."], "values": {"surface_energy_J_per_m2": 2.12, "work_function_eV": 4.97, "tensile_surface_stress_averaged_over_directions_N_per_m": 3.5, "outer_atoms_move_out_from_slab_middle_A": {"Co": {"least": -0.14, "greatest": 0.02}, "Al": 0.08, "Si": 0.1}, "moment_within_spheres_of_topmost_atoms_μB": {"Co": {"least": 0.25, "greatest": 1.09}}, "their_moment_within_spheres_in_the_crystal_μB": {"Co": {"least": 0.27, "greatest": 0.73}}}, "structure": {"cell": {"a": 2.798, "c": 11.334}, "sites": [["Co", "2g", 0, 0, 0.1271], ["Co", "2g", 0, 0, 0.3852], ["Al", "1c", 0.5, 0.5, 0], ["Al", "2h", 0.5, 0.5, 0.2524], ["Si", "1d", 0.5, 0.5, 0.5]], "relaxed_in": "r²SCAN", "starting_structure": "a calculated one from the Alexandria database", "slab": {"atoms": 48, "thickness_A": 11.9, "surface_cell": {"a": 3.96, "b": 11.33, "gamma": 90.0}}}, "ground_state": {"method": "r²SCAN", "program": "dft", "energy_above_hull_meV_per_atom": 13, "magnetic_order": "ferromagnetic"}, "run_times": {"this_property": ["The learned potential PET-OMat, first guess at the structure, which DFT may not use (8 atoms): 9 s on 4 vCPUs (AMD EPYC).", "The learned potential PET-OMat, screening and relaxations of candidate slabs, 3 runs (at most 96 atoms): from 25 s (1 face) to 3.0 min (15 faces) on 16 vCPUs (AMD EPYC), summing to 3.9 min.", "r²SCAN relaxation in a fixed cell, 6 runs (spin-polarised, cell with vacuum): from 25 s (16 atoms, 100 k-points, 4 steps) to 7.1 min (32 atoms, 52 k-points, 8 steps) on 16 vCPUs (Intel Xeon), summing to 17 min.", "r²SCAN single point, 7 runs (spin-polarised): from 23 s (8 atoms, 2,400 k-points) to 5.1 min (48 atoms, 70 k-points, cell with vacuum) on 16 vCPUs, summing to 10 min.", "r²SCAN single point, 2 runs (cell with vacuum): 27 s (16 atoms, 196 k-points) and 46 s (8 atoms, 400 k-points, spin-polarised) on 4 vCPUs (Intel Xeon).", "Together these used 8.3 vCPU-hours.", "These runs were for 5 cuts of its faces together."]}}